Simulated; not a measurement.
{"formula": "TiFe2Zn", "space_group": "P4/mmm", "property": "plasma frequency and Fermi velocity", "method": {"name": "r²SCAN", "program": "The DFT code and BoltzTraP2 26.3.1", "known_error": "In our tests on 28 metals, its plasma frequencies missed the measured ones by 13% in the median and were mostly too high, most of all in the magnets Fe and FeSn, at 1.7 and 2.6 times the measured."}, "notes": ["BoltzTraP2 interpolated the bands from 343 irreducible k-points. The sums over the Fermi surface are at 300 K, without spin–orbit coupling. The plasma frequency is Drude's, unscreened. All electrons are taken to have one mean free path λ, which isn't calculated. Correlations that make electrons heavier are left out.", "These are the figures of the magnetic order that is given, and can change much with that order.", "The remaining notes are on the crystal's structure and ground state.", "r²SCAN puts the magnetic metals Cr, Fe and Co too low in energy beside many of their compounds, so one that has been made can seem unstable, most of all where that element is among its competing phases.", "r²SCAN can give a metal moments that are too large, or that the real one lacks, and can choose the wrong order."], "structure": {"cell": {"a": 3.805, "c": 3.579}, "sites": [["Ti", "1a", 0, 0, 0], ["Fe", "2e", 0, 0.5, 0.5], ["Zn", "1c", 0.5, 0.5, 0]], "relaxed_in": "r²SCAN", "starting_structure": "a calculated one from the Alexandria database"}, "values": {"plasma_frequency_eV": 4.56, "rms_fermi_velocity_1e5_m_per_s": 4.31, "resistivity_times_mean_free_path_1e-16_ohm_m2": 11.2, "lowest_plasma_frequency_eV": 4.05, "highest_plasma_frequency_eV": 5.44, "resistivity_times_mean_free_path_along_best_axis_1e-16_ohm_m2": 8.38, "resistivity_times_mean_free_path_along_worst_axis_1e-16_ohm_m2": 13.4, "spin_polarisation_of_current_percent": 21}, "ground_state": {"method": "r²SCAN", "program": "dft", "energy_above_hull_meV_per_atom": 135, "magnetic_order": "ferrimagnetic"}, "notes_on_the_results": {"notes": ["The plasma frequency is 4.05 eV in the ab plane and 5.44 along c, with a root mean square of 4.56.", "The resistivity times λ is 13.4 × 10⁻¹⁶ Ω m² in the ab plane and 8.38 along c, with a harmonic mean of 11.2.", "The mean plasma frequency is 3.55 eV for the majority spin and 2.87 eV for the minority spin, which add in squares. In these sums the two spins have 0.22 and 0.34 states per eV and atom, with root-mean-square velocities of 5.39 and 3.47 × 10⁵ m/s. With one relaxation time, the current's spin polarisation is 21%, in favour of the majority spin."]}, "run_times": {"this_property": ["r²SCAN single point with band energies, 3 runs (4 atoms, 4,056 k-points, spin-polarised): from 11 s (bands at 320 k-points) to 12 s (bands at 343 k-points) on 16 vCPUs (Intel Xeon), summing to 35 s.", "BoltzTraP2, band interpolation and Boltzmann transport, 2 runs (4 atoms, 7 bands): 16 s (343 irreducible k-points) and 17 s (140 irreducible k-points) on 4 vCPUs (AMD EPYC).", "Together these used 12 vCPU-minutes."]}}